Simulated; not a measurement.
{"formula": "CaPt2GeSi", "space_group": "P4/nmm", "property": "band gap", "method": {"name": "HSE06, without phonons or spin–orbit coupling", "program": "dft", "known_error": "In our tests HSE06 closed several narrow gaps, of up to 0.3 eV, and an optical one of 0.75 eV. A zero can also be false where the real crystal has a lower symmetry."}, "caution": "The crystal's structure or ground state is in some doubt; see the notes after the results.", "structure": {"origin_choice": 2, "cell": {"a": 4.209, "c": 10.193}, "sites": [["Ca", "2c", 0.25, 0.25, 0.2565], ["Pt", "2a", 0.75, 0.25, 0], ["Pt", "2c", 0.25, 0.25, 0.6188], ["Ge", "2c", 0.25, 0.25, 0.8631], ["Si", "2b", 0.75, 0.25, 0.5]], "relaxed_in": "r²SCAN", "starting_structure": "a calculated one from the Open Quantum Materials Database"}, "values": {"band_gap_eV": 0.0, "band_gap_with_spin_orbit_eV": null}, "ground_state": {"method": "r²SCAN", "program": "dft", "energy_above_hull_meV_per_atom": 11, "band_gap_eV": 0.0, "band_gap_with_spin_orbit_eV": 0.0, "magnetic_order": "none"}, "notes_on_the_results": {"notes": ["HSE06 with spin–orbit coupling wasn't run, since so plain a metal would have no gap with it either.", "The remaining notes are on the crystal's structure and ground state.", "Another structure of this formula, one from OQMD in space group P4/nmm too but with its atoms arranged differently, lies 11 meV per atom below the crystal."]}, "run_times": {"this_property": ["HSE06 single point with band energies (10 atoms, 147 k-points, bands at 8 k-points): 36 s on 16 vCPUs (AMD EPYC)."]}}